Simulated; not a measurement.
{"formula": "BaPdS2", "space_group": "Cmcm", "property": "band gap under pressure", "method": {"name": "r²SCAN+rVV10, from cells of slightly less and more volume with the shape and atoms relaxed, at 0 K", "program": "dft", "known_error": "In our tests of r²SCAN on nine mostly stiff crystals without moments, the gap's dE/d ln V was on average 1.0 eV from the measured one and its dE/dP 7 meV per GPa, though a soft crystal's error per GPa can be many times that."}, "caution": "The crystal's structure or ground state is in some doubt; see the notes after the results.", "structure": {"cell": {"a": 6.782, "b": 10.663, "c": 5.6}, "sites": [["Ba", "4c", 0, 0.3496, 0.25], ["Pd", "4a", 0, 0, 0], ["S", "8g", 0.2374, 0.0965, 0.25]], "relaxed_in": "r²SCAN+rVV10", "starting_structure": "a calculated one from the Materials Project"}, "values": {"gap_slope_with_pressure_meV_per_GPa": -87.5, "gap_slope_with_log_volume_eV": 4.25, "least_direct_gap_slope_with_log_volume_eV": 4.25, "hydrostatic_bulk_modulus_GPa": 48.6}, "ground_state": {"method": "r²SCAN+rVV10", "program": "dft", "energy_above_hull_meV_per_atom": 15, "band_gap_eV": 0.32, "magnetic_order": "none"}, "notes_on_the_results": {"notes": ["With 1% less and more volume (steps of 0.01 in ln V), and the shape and atoms relaxed, the pressure changes by +0.50 and −0.47 GPa, which is a bulk modulus of 48.6 GPa. Each 1% of volume changes a by 0.35%, b by 0.28% and c by 0.38%.", "The r²SCAN+rVV10 gap changes by −43 meV when squeezed and by +42 meV when stretched, so dE/d ln V is 4.25 eV and dE/dP is −87.5 meV per GPa.", "The gap stays direct, so the least direct gap has nearly the same slope.", "The remaining notes are on the crystal's structure and ground state.", "In r²SCAN+rVV10, a gap as narrow as this crystal's is often half the real one, or less."]}, "run_times": {"this_property": ["r²SCAN+rVV10 relaxation in a fixed cell, 6 runs (8 atoms, 192 k-points): from 7 s (2 steps) to 10 s (4 steps) on 16 vCPUs, summing to 51 s.", "r²SCAN+rVV10 single point with band energies, 3 runs (8 atoms, 120 k-points): from 11 s (bands at 46 k-points) to 13 s (bands at 58 k-points) on 4 vCPUs (AMD EPYC), summing to 35 s.", "Together these used 16 vCPU-minutes."]}}